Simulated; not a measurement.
{"formula": "Sc2AgAu", "space_group": "P4/mmm", "property": "relaxed structure and formation energy", "method": {"name": "r²SCAN", "program": "our DFT code", "known_error": "On alloys and other crystals with few anions or none in our tests, it missed measured formation enthalpies by 0.05 eV per atom and volumes by 1.5% on average. Its competing phases and elements may have used any of our builds. Put on one zero, their energies agreed within 0.13 meV per atom in nine of ten, but about one magnetic run in fifty ended in another state."}, "notes": ["A learned potential took the relaxation's first steps, and DFT finished it. No distortion of lower symmetry was looked for, except any that an order of spins or orbitals brings, so the crystal may be unstable against one.", "The values with spin–orbit coupling rest on a further run, with no atom moved. All the others leave it out. In our tests on six compounds, our DFT code and VASP differed by 0.01 eV per atom on average in the coupling's effect on the formation energy.", "The hull is built from a list of measured and predicted phases of these elements, in the same method. Most of those were relaxed by a learned potential and then loosely by DFT, which in a few left the potential's cell as it was.", "In our tests the cohesive energies of 22 transition metals missed by 0.4 eV per atom on average, and a compound carries its elements' errors in proportion.", "The states at the Fermi level are averaged over about 0.1 eV.", "The formation energy is relative to hcp Sc (ferromagnetic in r²SCAN, unlike the real metal; the moments lower that metal by about 40 meV per Sc atom), fcc Ag and fcc Au."], "caution": "Some of these results are doubtful; see the notes after them.", "values": {"formation_energy_eV_per_atom": -0.574, "energy_above_hull_meV_per_atom": 18, "cohesive_energy_eV_per_atom": 4.16, "band_gap_eV": 0.0, "states_at_fermi_level_per_eV_per_atom": 0.66, "unenhanced_sommerfeld_coefficient_mJ_per_K2_per_mol_of_atoms": 1.56, "density_g_per_cm3": 8.37, "volume_Å3_per_atom": 19.57, "magnetic_order": "none", "formation_energy_with_spin_orbit_eV_per_atom": -0.596, "band_gap_with_spin_orbit_eV": 0.0, "states_at_fermi_level_with_spin_orbit_per_eV_per_atom": 0.68, "dimensions_of_bonding": 3, "is_polar": false, "nearest_neighbours_Å": {"Sc–Ag": 2.94, "Sc–Au": 2.94}, "neighbours": {"Sc": "4 Ag at 2.94 Å, 4 Au at 2.94 Å and 6 Sc (4 at 3.39 and 2 at 3.41 Å)", "Ag": "8 Sc at 2.94 Å, 4 Au at 3.39 Å and 2 Ag at 3.41 Å", "Au": "8 Sc at 2.94 Å, 4 Ag at 3.39 Å and 2 Au at 3.41 Å"}, "lowest_mixture_of_other_formulas": [{"formula": "ScAg2", "space_group": "I4/mmm", "share_of_atoms": 0.375, "formation_energy_eV_per_atom": -0.292, "structure_is_from": "the Materials Project"}, {"formula": "Sc2Au", "space_group": "Pnma", "share_of_atoms": 0.375, "formation_energy_eV_per_atom": -0.715, "structure_is_from": "the Materials Project"}, {"formula": "ScAu", "space_group": "Cmcm", "share_of_atoms": 0.25, "formation_energy_eV_per_atom": -0.86, "structure_is_by_analogy": true}], "energy_above_that_mixture_meV_per_atom": 18}, "structure": {"cell": {"a": 4.793, "c": 3.408}, "sites": [["Sc", "2e", 0, 0.5, 0.5], ["Ag", "1a", 0, 0, 0], ["Au", "1c", 0.5, 0.5, 0]], "relaxed_in": "r²SCAN", "before_relaxation": {"source": "a calculated one from the Open Quantum Materials Database", "space_group": "P4/mmm", "cell": {"a": 4.774, "c": 3.461}, "sites": [["Sc", "2e", 0, 0.5, 0.5], ["Ag", "1a", 0, 0, 0], ["Au", "1c", 0.5, 0.5, 0]]}}, "notes_on_the_results": {"notes": ["The ScAu in the mixture lies 5 meV per atom below a measured form, which is in space group Pm-3m (COD 1510291).", "Another structure of this formula, one from the Materials Project in space group Fm-3m, lies 4 meV per atom below the crystal, which counts as a tie, and has nearly the same volume.", "No lower state came from starting with parallel or opposed spins."]}, "run_times": {"relaxation_and_ground_state": ["The learned potential PET-MAD, first guess at the structure, which DFT may not use (4 atoms): 16 s on 4 vCPUs (AMD EPYC).", "Our DFT code, r²SCAN single point, 11 runs: from 5 s (4 atoms, 400 k-points, light settings) to 15 s (8 atoms, 216 k-points, spin-polarised, light settings) on 4 vCPUs (AMD EPYC), summing to 99 s.", "Our DFT code, r²SCAN relaxation (4 atoms, 448 k-points, 4 steps): 9 s on 4 vCPUs (AMD EPYC).", "Our DFT code, r²SCAN relaxation (4 atoms, 2,548 k-points, 6 steps): 12 s on 16 vCPUs (AMD EPYC).", "Our DFT code, r²SCAN single point with band energies (4 atoms, 512 k-points, bands at 250 k-points): 11 s on 4 vCPUs (AMD EPYC).", "Our DFT code, r²SCAN single point with density of states (4 atoms, 1,728 k-points): 13 s on 4 vCPUs (AMD EPYC).", "Our DFT code, r²SCAN+SOC single point with density of states (4 atoms, 1,728 k-points): 16 s on 16 vCPUs (AMD EPYC).", "Together these used 17 vCPU-minutes."]}}